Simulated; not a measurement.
{"step": "SiF3N(CH3)2* → N(CH3)2* + SiF3*", "face": "NiSi₂(111)", "about": "Part of a network of reactions for the thermal atomic layer deposition of NiSi2 on itself. The slab was cut from the crystal at rev-vdW-DF2's lattice (a = 5.437 Å), and is 10.9 Å thick, with its lowest 50% of atoms held and Si outermost. In rev-vdW-DF2 it had the lowest surface energy of 18 endings of 9 low-index faces that aren't polar, each in its smallest cell, at chemical potentials midway between those of the film's equilibria with its two neighbouring solids. In rev-vdW-DF2's tests of this slab with Cl, CO and an adatom, a finer k-mesh than the energies' moved an energy of adsorption by up to 0.02 eV (2.5%), a wider cell (where the site was the same) by 0.009 eV (1.1%), and more held layers by 0.01 eV (1.2%), where the percentages are of those energies' mean size.", "method": "Plane-wave PAW DFT in our DFT code. rev-vdW-DF2 made the structures and vibrations, from starts that learned potentials proposed, and r²SCAN+rVV10, optB88-vdW and RPBE are single points on those structures. optB88-vdW is close kin to rev-vdW-DF2, so their agreement shows little, and RPBE has no dispersion, so it binds large fragments too weakly. A star marks what is adsorbed. Each fragment is alone in its cell on a clean face, where a film that grows is crowded and rough. Energies are electronic, with no zero-point energy unless they say so. The slab is Ni36Si72, with its lowest 54 atoms held, in a cell of 1.15 nm² by 27.5 Å, with a dipole correction. Its k-mesh is 2×2 shifted for structures and 3×3 shifted for energies, which are extrapolated from a Gaussian smearing of 0.2 eV. Each energy had a search for lower electronic states. rev-vdW-DF2's also tested for a magnet, and the other methods have spin only where it found one. Wavenumbers are with the slab held still, so by the reduced mass the stretch of a bond to one of its atoms is too low, by up to about half where that atom is much the lighter. Reactants and products are each at their lowest found, and apart, from runs that aren't among those timed here. For a metal complex that any cycle doses, a whole silane, H2, O2, O3 and N2O, that is only among the forms in which it lands from the gas. Free molecules and solids were relaxed in rev-vdW-DF2 too, in cells and meshes of their own, and each method has one cutoff for them and the slab. Atoms count as bonded within 1.22 times the sum of their covalent radii plus 0.1 Å, and hollows of different stacking aren't told apart.", "search": "The learned potential PET-MAD began 18 scans and 40 guesses with the bonds half made, and refined the lowest, which it also tried at 24 other places. Another learned potential climbed from 32 copies of the lowest tops. DFT tried 3 of the lowest paths, and a lower one may exist. Moves between sites and conformers are taken to be faster than the step. One calculator jumped between all these structures, which is the likely cause of any warning on its trajectory's energy.", "known_errors": ["Against 15 barriers of small molecules on Ru, Rh, Ir and NiAl, derived from measurements (three are those of functionals that match molecular beams, one of them RPBE), the mean absolute error was 0.41 eV (46% of the mean size) in rev-vdW-DF2, 0.50 (55%) in r²SCAN+rVV10, 0.35 (39%) in optB88-vdW and 0.16 (18%) in RPBE. On average rev-vdW-DF2 put the 7 from the gas 0.56 eV (77%) too low, the 5 splittings on the surface 0.29 eV (31%) too low and the 3 recombinations 0.28 eV (22%) too high. In rev-vdW-DF2, 29 differences between them of over 0.2 eV (0.87 on average) were 58% off, and 86% had the right sign. So rev-vdW-DF2 missed our pass mark (0.2 eV and 25%, with differences under 50% off and 85% right in sign). RPBE met it. Trends between faces are barely tested. No measured case had a halogen, a precursor or a large ligand, or was on Mo or a silicide.", "A random 162 steps were searched again on PET-MAD alone, about three times as hard and from another seed. In rev-vdW-DF2 its top was over 0.1 eV lower (about 14% of a typical barrier) in 24, and that much higher in 11. Only 10 of the lower ones were converged saddles that lead to the products, and those were at most 0.5 eV lower.", "As a test of the program alone, VASP made r²SCAN+rVV10 single points on the same structures for 1099 steps of smaller fragments without spin. Its barriers differed from our DFT code's by a mean 0.004 eV (0.6% of their mean size), and by at most 0.03."], "outcome": "The top is a saddle that was converged on DFT's forces, with a negative curvature along its mode. DFT relaxations from its two sides gave the structures before and after it. Those could stop at 0.05 eV/Å, so either may be a shelf and no true minimum.", "top_above_the_reactants_eV": {"rev-vdW-DF2": 0.67, "r²SCAN+rVV10": 0.63, "optB88-vdW": 0.75, "RPBE": 1.14, "range": "0.51 eV, 64% of their mean size (0.12 eV without RPBE)"}, "top_above_the_free_molecule_eV": {"rev-vdW-DF2": 0.18, "r²SCAN+rVV10": 0.09, "optB88-vdW": 0.15, "RPBE": 1.4, "range": "1.31 eV, 288% of their mean size (0.09 eV without RPBE)", "signs": "agree"}, "reaction_energy_eV": {"rev-vdW-DF2": -0.47, "r²SCAN+rVV10": -0.56, "optB88-vdW": -0.45, "RPBE": -0.39, "range": "0.17 eV, 36% of their mean size (0.11 eV without RPBE)", "signs": "agree"}, "rates": {"about": "By transition-state theory, at kT/h over the highest in free energy of the top and the two sides, with no tunnelling, diffusion or count of equivalent paths. Where two fragments meet, a constant is per site, and is to be multiplied by both coverages. The adsorbate's atoms vibrate harmonically on a rigid slab, with imaginary modes and those under 50 cm⁻¹ raised to that, which understates the entropy of what is loosely bound.", "°C": [200, 300, 400], "forward": {"rev-vdW-DF2_zero_point_change_to_the_top_eV": 0.01, "rev-vdW-DF2_prefactor_over_the_top_at_300_°C_per_s": "4.0e+10", "log10_rate_constant_per_s": {"rev-vdW-DF2": [3.4, 4.6, 5.5], "r²SCAN+rVV10": [3.9, 5.0, 5.8], "optB88-vdW": [2.5, 3.9, 4.9], "RPBE": [-1.5, 0.6, 2.0], "range": [5.4, 4.4, 3.8], "range_without_RPBE": [1.4, 1.1, 0.9]}}, "backward": {"rev-vdW-DF2_zero_point_change_to_the_top_eV": 0.05, "rev-vdW-DF2_prefactor_over_the_top_at_300_°C_per_s": "6.1e+10", "log10_rate_constant_per_s": {"rev-vdW-DF2": [-1.9, 0.3, 1.8], "r²SCAN+rVV10": [-2.4, -0.1, 1.5], "optB88-vdW": [-2.5, -0.2, 1.4], "RPBE": [-5.9, -3.0, -1.0], "range": [4.0, 3.3, 2.8], "range_without_RPBE": [0.6, 0.5, 0.4]}}, "from_the_gas": {"about": "Of an ideal gas that is trapped at every collision, and then either leaves or takes this step, on 15 sites a nm².", "collisions_per_site_and_s_at_10_Pa": [7100.0, 6500.0, 6000.0], "log10_chance_per_collision": {"rev-vdW-DF2": [-8.6, -8.1, -7.7], "r²SCAN+rVV10": [-7.6, -7.3, -7.0], "optB88-vdW": [-8.2, -7.8, -7.4], "RPBE": [-21.6, -18.8, -16.8], "range": [14.0, 11.5, 9.8], "range_without_RPBE": [1.0, 0.8, 0.7]}}}, "in_rev-vdW-DF2": {"apart": {"SiF3N(CH3)2*": "no bond to the slab", "N(CH3)2*": "N to 1 Si", "SiF3*": "Si to 1 Si"}, "along_the_path": {"before": {"eV_against_the_top_on_the_structures_mesh": -0.66, "parting_N5–Si10_Å": 1.7, "bonded": "no bond to the slab"}, "top": {"eV_against_the_top_on_the_structures_mesh": 0.0, "parting_N5–Si10_Å": 1.94, "bonded": "N to 1 Si"}, "after": {"eV_against_the_top_on_the_structures_mesh": -0.48, "parting_N5–Si10_Å": 3.22, "bonded": "N to 1 Si; Si to 1 Ni and 2 Si"}}, "at_the_top": {"bonds_to_the_slab_Å": {"N5–Si(s)": [1.95]}, "own_bonds_Å": {"C1–N5": 1.5, "N5–C6": 1.5, "N5–Si10": 1.94, "Si10–F11": 1.62, "Si10–F12": 1.61, "Si10–F13": 1.63}, "bader_charge_e": -0.43, "bader_charges_e": {"C1": 0.26, "N5": -1.47, "C6": 0.25, "Si10": 2.88, "F11": -0.84, "F12": -0.86, "F13": -0.88}, "work_function_eV": {"clean": 4.74, "with_it": 4.53}, "largest_move_of_a_slab_atom_Å": 0.15, "wavenumbers_cm-1": "72i 53 66 83 92 156 173 226 238 259 279 295 299 340 348 423 476 562 745 789 836 862 976 1072 1086 1153 1194 1379 1407 1418 1432 1440 1452 2936 2942 3015 3023 3051 3060", "structure_Å": "C1 0.00 0.00 2.75; H2 -1.07 -0.15 2.56; H3 0.16 0.16 3.83; H4 0.55 -0.88 2.42; N5 0.45 1.21 1.99; C6 -0.34 2.38 2.47; H7 -1.40 2.24 2.19; H8 -0.24 2.46 3.56; H9 0.03 3.30 2.00; Si10 2.33 1.58 2.30; F11 1.98 1.99 3.84; F12 2.86 0.07 2.43; F13 3.64 2.54 2.24; Si(s) 0.28 0.97 0.07"}}, "notes": ["SiF3N(CH3)2* is taken as it lands from the gas, with no full bond from its Si to the slab. A form with one may be much lower, and may be the one in which it lands on another face.", "In RPBE the reactant lies above the free molecule at this structure, so that method's rates here mean little."], "run_times": ["a search for a fragment's poses with the learned potential PET-MAD (121 atoms): 2,731 s on 16 vCPUs (Intel Xeon).", "a search for a step's saddles with the learned potential PET-MAD (121 atoms): 2,901 s on 16 vCPUs (AMD EPYC).", "rev-vdW-DF2 search for a saddle and its ends in our DFT code, with the learned potential PET-MAD choosing the steps, 2 runs (121 atoms): 1,059 to 1,947 s each on 16 vCPUs (AMD EPYC, Intel Xeon).", "rev-vdW-DF2 relaxation of a slab in our DFT code (108 atoms): 33 s on 16 vCPUs (AMD EPYC).", "rev-vdW-DF2 single point on a slab in our DFT code, with a search for lower electronic states, 3 runs (108 to 121 atoms): 26 to 369 s each on 16 vCPUs (AMD EPYC).", "r²SCAN+rVV10 single point on a slab in our DFT code, with a search for lower electronic states, 2 runs (108 to 121 atoms): 128 to 472 s each on 16 vCPUs (AMD EPYC, Intel Xeon).", "optB88-vdW single point on a slab in our DFT code, with a search for lower electronic states, 2 runs (108 to 121 atoms): 45 to 47 s each on 16 vCPUs (AMD EPYC).", "RPBE single point on a slab in our DFT code, with a search for lower electronic states, 2 runs (108 to 121 atoms): 45 to 154 s each on 16 vCPUs (AMD EPYC, Intel Xeon).", "searches for saddles and their ends with a learned potential, and not DFT (121 atoms): 34 s on one shared H100.", "rev-vdW-DF2 force constants of an adsorbate by finite differences in our DFT code, 3 runs (121 atoms): 385 to 1,541 s each on 16 vCPUs (AMD EPYC, Intel Xeon)."]}